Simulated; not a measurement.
{"material": "amorphous Dy₀.₆Al₀.₄O₁.₅ on InP", "family": "amorphous insulators on silicon, germanium and other cubic channels", "design": {"channel": "InP", "host": "Dy", "guest": "Al", "share": 0.4, "nitrogen": 0}, "what": "one periodic stack of amorphous Dy₀.₆Al₀.₄O₁.₅ and InP(001), with two interfaces", "formula": "Al24Dy36In48O102P40", "method": "A stack is periodic, with two abrupt interfaces on InP(001), and has no native oxide, interlayer, hydrogen or fixed charge. Both of the channel's faces end in In. The insulator has just enough extra anions to take the electrons of the faces' cut bonds. The insulator was melted and quenched between the faces by the learned potential PET-MAD, with every mass set to 25 u, under restraints that keep the channel whole, its back bonds free of anions, the anions apart and the film unpolarised. Then r²SCAN relaxed it for up to about eight steps at one k-point, with the channel's inner planes held, and lined up the two sides by the potentials at their atoms. The insulator's edges are medians over 6 cells of the glass alone, which PET-MAD quenched and r²SCAN relaxed. They are from PBE0 with 1/ε∞ of exact exchange, in one snapshot of PET-MAD's zero-point and 300 K vibrations. The channel's edges are HSE06's at r²SCAN's lattice, with the valence edge raised as spin–orbit coupling raises r²SCAN's. The code is our DFT code, but for the channel's lattice and spin–orbit shift and the glass's ε∞, which are VASP's.", "check_against_measurements": {"summary": "This method failed its check, against internal photoemission from one group on 12 channels and photoemission from seven groups on silicon. Between channels, a change in the insulator's conduction edge over the channel's valence edge was 0.68 eV off (root mean square), where 0.5 was allowed and predicting no change gives 0.70. A change of insulator was 0.69 eV off for electrons, against 0.64, and 0.87 for holes, against 0.92. Without silica, both were about twice as far off as predicting no change. Against internal photoemission, the conduction edges of insulators other than silica lay 0.5 eV too low on silicon, on average, and 0.5 eV too high on germanium. Barriers for holes were 0.7 eV too high on average, and Al₂O₃'s and HfO₂'s on silicon 0.9 to 2.3 eV too high. Nine of the alloy channels weren't compared, SiGe among them. The channel's gap, which the barrier for electrons subtracts, is unchecked, as are the density, the permittivity and the bonds.", "properties": {}}, "known_limit": "Where our DFT code holds a lanthanide's 4f shell in the core, it uses pslibrary's PAW files with an added f projector. That projector was set by agreement with VASP, so a repeat in VASP isn't wholly independent.", "caveats": ["The potential feels no long-range field, and it sets where the ions near the interface end up, and so the interface's dipole. Melting eight pairs again in r²SCAN moved their mean barriers by up to 0.7 eV, and the standard errors leave that out.", "A stack has a gap if r²SCAN gives it over 0.3 eV at its one k-point. The others are averaged in, and the mean is unsound if they are the majority.", "The learned potential treated Dy as Y. DFT has Dy with its 4f shell in the core, so the edges leave out any 4f levels.", "By our own rule, a cell is partly crystallised if its cations' strongest Bragg peak is over half a perfect crystal's. Glassy ones have 0.15 to 0.4 of it, and some lie between.", "The hybrid's gaps of these glasses can miss those of real films by about 2 eV either way. Silica's is 9.9 eV against a measured 8.9 (Afanas'ev and Stesmans, 2000)."], "this_stack": {"electron_barrier_ev": 2.958, "hole_barrier_ev": 1.977, "r2scan_gap_at_one_k_point_ev": 1.756}, "mean_of_all_stacks": {"electron_barrier_ev": 2.722, "hole_barrier_ev": 2.208, "percent_with_a_gap": 100.0}, "partly_crystallised": false, "strongest_bragg_peak_of_the_cations": 0.218, "mean_atom_of_the_channel_faces": {"bonds_to_insulator_anions": 2.125, "bonds_to_insulator_cations": 0.125, "bonds_along_the_face": 0.0, "share_with_under_four_bonds": 0.0}, "largest_force_left_ev_angstrom": 0.037, "quench_ps": 13.8, "structure_from_learned_potential": {"lattice_angstrom": [[11.81, 0.0, 0.0], [0.0, 11.81, 0.0], [0.0, 0.0, 33.157]], "sites_fractional": [["In", 0.9874, 0.0207, 0.445], ["In", 0.2763, 0.2636, 0.4334], ["In", 0.0154, 0.4893, 0.4412], ["In", 0.2441, 0.7893, 0.4585], ["In", 0.4898, 0.9911, 0.4478], ["In", 0.7816, 0.2736, 0.4449], ["In", 0.4897, 0.486, 0.4494], ["In", 0.786, 0.7939, 0.4495], ["P", 0.1326, 0.3751, 0.3943], ["P", 0.3888, 0.1193, 0.396], ["P", 0.123, 0.8907, 0.4049], ["P", 0.3712, 0.6399, 0.4107], ["P", 0.6293, 0.3799, 0.4031], ["P", 0.8726, 0.1367, 0.3964], ["P", 0.6282, 0.8751, 0.4057], ["P", 0.8856, 0.6368, 0.4052], ["In", 0.0025, 0.2525, 0.353], ["In", 0.2502, 0.002, 0.3557], ["In", 0.0061, 0.7563, 0.3573], ["In", 0.2606, 0.5136, 0.3573], ["In", 0.5097, 0.2559, 0.3553], ["In", 0.7471, 0.0007, 0.3565], ["In", 0.4991, 0.749, 0.3594], ["In", 0.7549, 0.5083, 0.3583], ["P", 0.125, 0.125, 0.3116], ["P", 0.375, 0.375, 0.3116], ["P", 0.125, 0.625, 0.3116], ["P", 0.375, 0.875, 0.3116], ["P", 0.625, 0.125, 0.3116], ["P", 0.875, 0.375, 0.3116], ["P", 0.625, 0.625, 0.3116], ["P", 0.875, 0.875, 0.3116], ["In", 0.0, 0.0, 0.2671], ["In", 0.25, 0.25, 0.2671], ["In", 0.0, 0.5, 0.2671], ["In", 0.25, 0.75, 0.2671], ["In", 0.5, 0.0, 0.2671], ["In", 0.75, 0.25, 0.2671], ["In", 0.5, 0.5, 0.2671], ["In", 0.75, 0.75, 0.2671], ["P", 0.125, 0.375, 0.2226], ["P", 0.375, 0.125, 0.2226], ["P", 0.125, 0.875, 0.2226], ["P", 0.375, 0.625, 0.2226], ["P", 0.625, 0.375, 0.2226], ["P", 0.875, 0.125, 0.2226], ["P", 0.625, 0.875, 0.2226], ["P", 0.875, 0.625, 0.2226], ["In", 0.0, 0.25, 0.1781], ["In", 0.25, 0.0, 0.1781], ["In", 0.0, 0.75, 0.1781], ["In", 0.25, 0.5, 0.1781], ["In", 0.5, 0.25, 0.1781], ["In", 0.75, 0.0, 0.1781], ["In", 0.5, 0.75, 0.1781], ["In", 0.75, 0.5, 0.1781], ["P", 0.125, 0.125, 0.1336], ["P", 0.375, 0.375, 0.1336], ["P", 0.125, 0.625, 0.1336], ["P", 0.375, 0.875, 0.1336], ["P", 0.625, 0.125, 0.1336], ["P", 0.875, 0.375, 0.1336], ["P", 0.625, 0.625, 0.1336], ["P", 0.875, 0.875, 0.1336], ["In", 0.0009, 0.9992, 0.0889], ["In", 0.2466, 0.2524, 0.0888], ["In", 0.0036, 0.4986, 0.087], ["In", 0.2519, 0.7453, 0.0873], ["In", 0.4994, 0.0004, 0.0878], ["In", 0.7467, 0.2517, 0.0899], ["In", 0.5036, 0.4944, 0.088], ["In", 0.7569, 0.7418, 0.0893], ["P", 0.1376, 0.3794, 0.0386], ["P", 0.367, 0.1274, 0.0439], ["P", 0.1217, 0.8715, 0.0433], ["P", 0.3704, 0.6074, 0.0422], ["P", 0.6182, 0.3616, 0.0426], ["P", 0.8729, 0.1269, 0.0468], ["P", 0.6302, 0.8673, 0.0481], ["P", 0.8714, 0.6132, 0.0401], ["In", 0.9893, 0.2597, 0.0048], ["In", 0.27, 0.9787, 0.0023], ["In", 0.9864, 0.7589, 0.9994], ["In", 0.2878, 0.4717, 0.9869], ["In", 0.4849, 0.2393, 0.9939], ["In", 0.7405, 0.0046, 0.0044], ["In", 0.5046, 0.741, 0.0076], ["In", 0.7514, 0.4684, 0.9974], ["O", 0.3483, 0.1869, 0.7324], ["O", 0.1583, 0.9978, 0.6263], ["O", 0.3948, 0.4711, 0.6549], ["Dy", 0.5759, 0.2634, 0.5244], ["O", 0.9831, 0.1302, 0.4954], ["O", 0.9283, 0.7198, 0.7506], ["O", 0.1308, 0.8017, 0.5063], ["Dy", 0.4269, 0.7941, 0.5471], ["O", 0.6931, 0.6472, 0.7746], ["Dy", 0.008, 0.7637, 0.8737], ["O", 0.4266, 0.9739, 0.567], ["O", 0.3769, 0.8886, 0.4844], ["O", 0.4337, 0.5809, 0.7455], ["Dy", 0.1621, 0.8792, 0.7606], ["Dy", 0.5472, 0.5627, 0.8033], ["Al", 0.8341, 0.8967, 0.9328], ["O", 0.6835, 0.1963, 0.9056], ["O", 0.2738, 0.6824, 0.8925], ["Al", 0.194, 0.7046, 0.6886], ["O", 0.6542, 0.168, 0.5806], ["O", 0.6888, 0.9838, 0.852], ["Al", 0.2849, 0.7467, 0.8448], ["Dy", 0.8639, 0.2528, 0.914], ["Dy", 0.7156, 0.269, 0.7748], ["Dy", 0.7648, 0.0358, 0.7114], ["Dy", 0.5634, 0.0226, 0.6113], ["O", 0.6074, 0.2293, 0.831], ["Dy", 0.5446, 0.3649, 0.9097], ["Dy", 0.4613, 0.0352, 0.7569], ["O", 0.9649, 0.5903, 0.8745], ["O", 0.929, 0.5255, 0.551], ["O", 0.3811, 0.8532, 0.9903], ["O", 0.1317, 0.2443, 0.7982], ["O", 0.6334, 0.1288, 0.7423], ["Al", 0.0006, 0.2337, 0.7299], ["O", 0.1705, 0.2208, 0.6124], ["O", 0.365, 0.6041, 0.5435], ["Dy", 0.2318, 0.1415, 0.6779], ["Dy", 0.8968, 0.3549, 0.5355], ["Dy", 0.6475, 0.736, 0.6415], ["O", 0.9587, 0.9234, 0.9048], ["O", 0.3341, 0.9312, 0.712], ["Al", 0.0823, 0.1019, 0.5951], ["Dy", 0.9109, 0.5927, 0.6138], ["O", 0.7685, 0.8822, 0.7505], ["O", 0.9946, 0.1719, 0.9502], ["Dy", 0.0886, 0.434, 0.6804], ["O", 0.221, 0.1661, 0.4798], ["Dy", 0.6077, 0.5463, 0.5581], ["Dy", 0.8528, 0.5412, 0.7549], ["O", 0.9918, 0.2666, 0.6786], ["Dy", 0.0086, 0.5129, 0.9342], ["O", 0.9676, 0.3753, 0.888], ["Al", 0.4683, 0.2951, 0.8211], ["O", 0.0817, 0.798, 0.6965], ["Dy", 0.3492, 0.091, 0.5268], ["O", 0.1661, 0.5896, 0.6585], ["O", 0.2395, 0.7007, 0.7416], ["O", 0.9537, 0.2095, 0.5913], ["Dy", 0.3179, 0.0544, 0.8494], ["O", 0.9954, 0.9467, 0.7791], ["O", 0.162, 0.0761, 0.5487], ["Dy", 0.8625, 0.9186, 0.6236], ["Dy", 0.3307, 0.9119, 0.6364], ["O", 0.8634, 0.8096, 0.8284], ["Dy", 0.2679, 0.499, 0.8727], ["O", 0.5083, 0.1168, 0.49], ["Dy", 0.4308, 0.7599, 0.7176], ["O", 0.9713, 0.9954, 0.5766], ["Dy", 0.3831, 0.8306, 0.9251], ["Al", 0.7418, 0.8434, 0.8556], ["Al", 0.5337, 0.9198, 0.8544], ["O", 0.6093, 0.7286, 0.703], ["O", 0.0, 0.7383, 0.5811], ["O", 0.2756, 0.7906, 0.5879], ["O", 0.6836, 0.4841, 0.9404], ["O", 0.4011, 0.2492, 0.5519], ["O", 0.749, 0.6717, 0.5862], ["O", 0.5228, 0.382, 0.7816], ["O", 0.4317, 0.3988, 0.964], ["O", 0.1161, 0.4674, 0.829], ["O", 0.4823, 0.1957, 0.9316], ["Al", 0.7299, 0.7711, 0.5466], ["O", 0.6949, 0.9512, 0.6549], ["Al", 0.1114, 0.1794, 0.5141], ["O", 0.5327, 0.8554, 0.7615], ["O", 0.3373, 0.6225, 0.8183], ["O", 0.1172, 0.5536, 0.4873], ["O", 0.3749, 0.8618, 0.8563], ["O", 0.6013, 0.1034, 0.9874], ["O", 0.584, 0.523, 0.8654], ["Al", 0.1149, 0.3469, 0.5904], ["O", 0.9473, 0.5688, 0.691], ["O", 0.1271, 0.0784, 0.8611], ["O", 0.2516, 0.3224, 0.6778], ["Al", 0.7106, 0.3953, 0.6819], ["O", 0.8508, 0.9451, 0.4748], ["O", 0.8813, 0.1725, 0.7546], ["O", 0.0974, 0.3172, 0.5364], ["O", 0.7554, 0.2118, 0.503], ["O", 0.7312, 0.3872, 0.5629], ["O", 0.4825, 0.0218, 0.8209], ["O", 0.021, 0.6959, 0.9432], ["O", 0.3216, 0.7401, 0.6649], ["O", 0.1901, 0.4753, 0.9337], ["O", 0.5196, 0.608, 0.6135], ["Dy", 0.3646, 0.3001, 0.6152], ["O", 0.867, 0.8779, 0.9837], ["Al", 0.1296, 0.3875, 0.7843], ["O", 0.6952, 0.5183, 0.6519], ["O", 0.2424, 0.4316, 0.5863], ["Dy", 0.1215, 0.8733, 0.5677], ["Al", 0.9695, 0.4653, 0.8461], ["Dy", 0.4005, 0.3793, 0.7184], ["Al", 0.2424, 0.1674, 0.7712], ["Dy", 0.999, 0.1109, 0.8134], ["O", 0.7451, 0.9111, 0.5663], ["O", 0.7835, 0.7834, 0.903], ["Dy", 0.261, 0.4681, 0.5201], ["O", 0.4014, 0.1081, 0.6401], ["O", 0.2476, 0.9718, 0.9385], ["O", 0.1211, 0.1392, 0.7327], ["O", 0.7649, 0.3949, 0.7299], ["O", 0.5104, 0.9725, 0.9056], ["Dy", 0.3166, 0.6024, 0.6142], ["O", 0.8966, 0.3884, 0.4695], ["O", 0.6047, 0.7819, 0.8523], ["Al", 0.8906, 0.8412, 0.778], ["O", 0.5932, 0.728, 0.5323], ["O", 0.2546, 0.0212, 0.7877], ["Dy", 0.6474, 0.6451, 0.9067], ["Al", 0.901, 0.214, 0.642], ["O", 0.8936, 0.3822, 0.9703], ["O", 0.8614, 0.7595, 0.6582], ["O", 0.0177, 0.4285, 0.618], ["O", 0.7673, 0.2912, 0.6461], ["O", 0.7321, 0.0018, 0.939], ["Al", 0.7007, 0.1333, 0.8568], ["O", 0.1542, 0.7927, 0.8253], ["O", 0.2474, 0.4498, 0.7596], ["Al", 0.6806, 0.3021, 0.6021], ["O", 0.5059, 0.8458, 0.6231], ["Al", 0.5924, 0.0841, 0.9334], ["O", 0.8708, 0.4441, 0.8084], ["Al", 0.5418, 0.4807, 0.6446], ["Dy", 0.0873, 0.0395, 0.9207], ["Dy", 0.8349, 0.0529, 0.5309], ["O", 0.548, 0.3756, 0.6035], ["Al", 0.3, 0.586, 0.7681], ["O", 0.3546, 0.2054, 0.8102], ["Al", 0.9536, 0.7183, 0.6976], ["O", 0.8835, 0.0741, 0.6598], ["O", 0.347, 0.3929, 0.4671], ["Dy", 0.9925, 0.6677, 0.5198], ["O", 0.8453, 0.1685, 0.8476], ["O", 0.5642, 0.3718, 0.6856], ["Al", 0.6583, 0.7779, 0.75], ["O", 0.521, 0.7115, 0.9458], ["O", 0.8181, 0.7297, 0.5059], ["O", 0.0295, 0.3801, 0.7448], ["O", 0.5656, 0.4459, 0.5035], ["O", 0.4088, 0.3777, 0.8619]]}, "structure_after_r2scan": {"lattice_angstrom": [[11.81, 0.0, 0.0], [0.0, 11.81, 0.0], [0.0, 0.0, 33.157]], "sites_fractional": [["In", 0.9917, 0.018, 0.4428], ["In", 0.28, 0.2606, 0.4352], ["In", 0.0116, 0.4839, 0.4421], ["In", 0.2423, 0.7873, 0.4574], ["In", 0.4883, 0.9928, 0.4485], ["In", 0.781, 0.269, 0.4469], ["In", 0.4907, 0.485, 0.4529], ["In", 0.786, 0.7898, 0.4484], ["P", 0.1329, 0.3705, 0.3959], ["P", 0.3906, 0.1194, 0.3959], ["P", 0.1252, 0.8885, 0.4034], ["P", 0.3716, 0.6376, 0.412], ["P", 0.6292, 0.379, 0.405], ["P", 0.8714, 0.1355, 0.3966], ["P", 0.6267, 0.8749, 0.4061], ["P", 0.8853, 0.6334, 0.405], ["In", 0.0019, 0.2518, 0.3534], ["In", 0.2517, 0.0031, 0.3553], ["In", 0.0048, 0.7539, 0.3571], ["In", 0.2591, 0.5115, 0.3585], ["In", 0.5115, 0.2573, 0.3557], ["In", 0.7462, 0.9997, 0.3567], ["In", 0.4978, 0.7479, 0.36], ["In", 0.7537, 0.506, 0.3588], ["P", 0.125, 0.125, 0.3116], ["P", 0.375, 0.375, 0.3116], ["P", 0.125, 0.625, 0.3116], ["P", 0.375, 0.875, 0.3116], ["P", 0.625, 0.125, 0.3116], ["P", 0.875, 0.375, 0.3116], ["P", 0.625, 0.625, 0.3116], ["P", 0.875, 0.875, 0.3116], ["In", 0.0, 0.0, 0.2671], ["In", 0.25, 0.25, 0.2671], ["In", 0.0, 0.5, 0.2671], ["In", 0.25, 0.75, 0.2671], ["In", 0.5, 0.0, 0.2671], ["In", 0.75, 0.25, 0.2671], ["In", 0.5, 0.5, 0.2671], ["In", 0.75, 0.75, 0.2671], ["P", 0.125, 0.375, 0.2226], ["P", 0.375, 0.125, 0.2226], ["P", 0.125, 0.875, 0.2226], ["P", 0.375, 0.625, 0.2226], ["P", 0.625, 0.375, 0.2226], ["P", 0.875, 0.125, 0.2226], ["P", 0.625, 0.875, 0.2226], ["P", 0.875, 0.625, 0.2226], ["In", 0.0, 0.25, 0.1781], ["In", 0.25, 0.0, 0.1781], ["In", 0.0, 0.75, 0.1781], ["In", 0.25, 0.5, 0.1781], ["In", 0.5, 0.25, 0.1781], ["In", 0.75, 0.0, 0.1781], ["In", 0.5, 0.75, 0.1781], ["In", 0.75, 0.5, 0.1781], ["P", 0.125, 0.125, 0.1336], ["P", 0.375, 0.375, 0.1336], ["P", 0.125, 0.625, 0.1336], ["P", 0.375, 0.875, 0.1336], ["P", 0.625, 0.125, 0.1336], ["P", 0.875, 0.375, 0.1336], ["P", 0.625, 0.625, 0.1336], ["P", 0.875, 0.875, 0.1336], ["In", 0.001, 0.9992, 0.0888], ["In", 0.2464, 0.2528, 0.0883], ["In", 0.0031, 0.4987, 0.0865], ["In", 0.2523, 0.7452, 0.0867], ["In", 0.4988, 0.0008, 0.0875], ["In", 0.7468, 0.252, 0.0893], ["In", 0.504, 0.494, 0.0874], ["In", 0.756, 0.7427, 0.0889], ["P", 0.1386, 0.3817, 0.0381], ["P", 0.3668, 0.1269, 0.0435], ["P", 0.1208, 0.8717, 0.0432], ["P", 0.3713, 0.6077, 0.0418], ["P", 0.6178, 0.3608, 0.0418], ["P", 0.8739, 0.1271, 0.0464], ["P", 0.6303, 0.8699, 0.0478], ["P", 0.8686, 0.6129, 0.0405], ["In", 0.9896, 0.2615, 0.0042], ["In", 0.2698, 0.977, 0.0016], ["In", 0.9836, 0.7589, 0.9997], ["In", 0.2906, 0.4729, 0.9858], ["In", 0.4855, 0.2376, 0.9927], ["In", 0.7416, 0.0064, 0.0034], ["In", 0.5047, 0.743, 0.0069], ["In", 0.7517, 0.4683, 0.9961], ["O", 0.3451, 0.1882, 0.7309], ["O", 0.1507, 0.9973, 0.6274], ["O", 0.3937, 0.4724, 0.6547], ["Dy", 0.5775, 0.2605, 0.5269], ["O", 0.9918, 0.1247, 0.4935], ["O", 0.9271, 0.7189, 0.75], ["O", 0.132, 0.7962, 0.5057], ["Dy", 0.4173, 0.7858, 0.5415], ["O", 0.6926, 0.6456, 0.777], ["Dy", 0.0175, 0.7674, 0.8728], ["O", 0.4359, 0.9578, 0.5725], ["O", 0.3743, 0.8885, 0.4847], ["O", 0.4349, 0.5801, 0.7424], ["Dy", 0.1658, 0.8785, 0.7571], ["Dy", 0.5438, 0.5597, 0.8016], ["Al", 0.8376, 0.8986, 0.9325], ["O", 0.683, 0.2018, 0.9022], ["O", 0.2809, 0.6838, 0.8913], ["Al", 0.1883, 0.6996, 0.688], ["O", 0.6385, 0.1698, 0.5853], ["O", 0.6928, 0.9867, 0.8501], ["Al", 0.2902, 0.7471, 0.8433], ["Dy", 0.8667, 0.2524, 0.9128], ["Dy", 0.695, 0.263, 0.7652], ["Dy", 0.7689, 0.0278, 0.71], ["Dy", 0.5548, 0.0252, 0.6183], ["O", 0.6157, 0.2254, 0.8258], ["Dy", 0.5471, 0.3683, 0.9091], ["Dy", 0.4547, 0.028, 0.7533], ["O", 0.982, 0.5931, 0.8758], ["O", 0.9237, 0.5238, 0.5511], ["O", 0.3785, 0.8504, 0.9896], ["O", 0.1362, 0.2449, 0.7988], ["O", 0.6253, 0.1193, 0.7336], ["Al", 0.9953, 0.2325, 0.7293], ["O", 0.1709, 0.2187, 0.6121], ["O", 0.3528, 0.6049, 0.5419], ["Dy", 0.2238, 0.1448, 0.6777], ["Dy", 0.8973, 0.3505, 0.5374], ["Dy", 0.6541, 0.7448, 0.643], ["O", 0.9676, 0.9204, 0.9077], ["O", 0.3224, 0.9273, 0.7117], ["Al", 0.0819, 0.0997, 0.5948], ["Dy", 0.9083, 0.5909, 0.6143], ["O", 0.7679, 0.8793, 0.7514], ["O", 0.9986, 0.1744, 0.9496], ["Dy", 0.0847, 0.432, 0.6799], ["O", 0.2333, 0.1614, 0.4822], ["Dy", 0.6155, 0.5437, 0.562], ["Dy", 0.8508, 0.5431, 0.756], ["O", 0.9937, 0.2616, 0.6777], ["Dy", 0.0145, 0.513, 0.9349], ["O", 0.9691, 0.3791, 0.8886], ["Al", 0.4724, 0.2909, 0.8196], ["O", 0.0778, 0.795, 0.6952], ["Dy", 0.3556, 0.0827, 0.531], ["O", 0.1603, 0.5861, 0.6567], ["O", 0.2364, 0.6988, 0.7399], ["O", 0.9551, 0.2065, 0.5908], ["Dy", 0.3197, 0.0504, 0.8464], ["O", 0.9976, 0.946, 0.7762], ["O", 0.1666, 0.0722, 0.5493], ["Dy", 0.8675, 0.9159, 0.6213], ["Dy", 0.3222, 0.9102, 0.6376], ["O", 0.8711, 0.8135, 0.8288], ["Dy", 0.2742, 0.4998, 0.8713], ["O", 0.5098, 0.1116, 0.4927], ["Dy", 0.4402, 0.7604, 0.7087], ["O", 0.9741, 0.994, 0.5737], ["Dy", 0.3866, 0.8339, 0.9237], ["Al", 0.7461, 0.8463, 0.8547], ["Al", 0.5381, 0.9227, 0.8526], ["O", 0.6233, 0.7128, 0.7035], ["O", 0.9984, 0.7374, 0.5803], ["O", 0.2767, 0.7912, 0.5868], ["O", 0.6843, 0.4876, 0.9393], ["O", 0.4039, 0.2416, 0.5541], ["O", 0.7501, 0.6716, 0.5858], ["O", 0.5231, 0.3777, 0.7792], ["O", 0.4348, 0.3999, 0.9638], ["O", 0.125, 0.4648, 0.8295], ["O", 0.485, 0.198, 0.9308], ["Al", 0.7274, 0.7689, 0.5459], ["O", 0.7032, 0.943, 0.6525], ["Al", 0.118, 0.1745, 0.514], ["O", 0.5311, 0.8513, 0.7566], ["O", 0.3423, 0.6227, 0.8165], ["O", 0.1107, 0.5498, 0.488], ["O", 0.3786, 0.8633, 0.8551], ["O", 0.6022, 0.1023, 0.9857], ["O", 0.578, 0.5282, 0.8651], ["Al", 0.1145, 0.3436, 0.5903], ["O", 0.944, 0.5667, 0.6902], ["O", 0.1296, 0.0713, 0.8588], ["O", 0.2484, 0.3254, 0.677], ["Al", 0.7157, 0.4025, 0.6802], ["O", 0.8592, 0.9368, 0.4729], ["O", 0.8719, 0.1707, 0.7516], ["O", 0.0987, 0.3128, 0.5361], ["O", 0.7573, 0.2043, 0.5049], ["O", 0.7304, 0.3799, 0.5637], ["O", 0.4853, 0.0183, 0.8172], ["O", 0.0236, 0.6949, 0.9447], ["O", 0.3102, 0.7367, 0.6625], ["O", 0.196, 0.4757, 0.9325], ["O", 0.5178, 0.6168, 0.6151], ["Dy", 0.3632, 0.3017, 0.6159], ["O", 0.8598, 0.8737, 0.9839], ["Al", 0.1319, 0.3872, 0.7838], ["O", 0.7002, 0.5179, 0.6469], ["O", 0.2411, 0.4293, 0.586], ["Dy", 0.1211, 0.8696, 0.5663], ["Al", 0.9799, 0.4695, 0.847], ["Dy", 0.3972, 0.3825, 0.7171], ["Al", 0.2434, 0.1683, 0.7706], ["Dy", 0.0048, 0.1084, 0.8113], ["O", 0.7525, 0.9073, 0.5641], ["O", 0.7844, 0.7877, 0.9025], ["Dy", 0.2536, 0.4659, 0.5196], ["O", 0.3946, 0.1122, 0.6413], ["O", 0.2499, 0.9734, 0.938], ["O", 0.1164, 0.1392, 0.7341], ["O", 0.7675, 0.3986, 0.7284], ["O", 0.5148, 0.9753, 0.904], ["Dy", 0.3121, 0.602, 0.6134], ["O", 0.8945, 0.384, 0.4714], ["O", 0.6088, 0.7858, 0.8513], ["Al", 0.8934, 0.8408, 0.7775], ["O", 0.5886, 0.7261, 0.5344], ["O", 0.2567, 0.021, 0.7857], ["Dy", 0.6481, 0.6486, 0.9052], ["Al", 0.9006, 0.2118, 0.6413], ["O", 0.8945, 0.3835, 0.9703], ["O", 0.8602, 0.7573, 0.6571], ["O", 0.0147, 0.4241, 0.617], ["O", 0.7683, 0.2911, 0.6465], ["O", 0.7415, 0.011, 0.9374], ["Al", 0.7097, 0.1358, 0.8541], ["O", 0.1592, 0.7934, 0.8244], ["O", 0.2494, 0.4509, 0.7591], ["Al", 0.6756, 0.3028, 0.6042], ["O", 0.4992, 0.8571, 0.6485], ["Al", 0.5969, 0.0877, 0.931], ["O", 0.8826, 0.4568, 0.8094], ["Al", 0.5407, 0.4867, 0.6451], ["Dy", 0.092, 0.0438, 0.9193], ["Dy", 0.8423, 0.0435, 0.5277], ["O", 0.5459, 0.3831, 0.6036], ["Al", 0.3027, 0.5886, 0.7659], ["O", 0.358, 0.2026, 0.8092], ["Al", 0.9505, 0.7159, 0.697], ["O", 0.8845, 0.0712, 0.658], ["O", 0.347, 0.3922, 0.4685], ["Dy", 0.9864, 0.6651, 0.5195], ["O", 0.8586, 0.1621, 0.8503], ["O", 0.5687, 0.3801, 0.6859], ["Al", 0.6588, 0.773, 0.7503], ["O", 0.5232, 0.7158, 0.945], ["O", 0.8118, 0.7238, 0.5048], ["O", 0.0304, 0.3765, 0.7446], ["O", 0.5658, 0.4451, 0.5068], ["O", 0.4151, 0.3742, 0.8603]]}, "definitions": "The barrier for holes is the channel's valence edge less the insulator's, and that for electrons is the insulator's conduction edge less the channel's. By our own rule, the glass's valence edge passes over one filled level for every 20 anions, which in oxides usually puts it 0.2 to 0.7 eV under the highest, and with nitrogen can put it further. Its conduction edge passes over up to as many empty levels that are spread over fewer than ten atoms.", "run_times": ["r²SCAN and HSE06 on the channel's crystal in our DFT code (8 atoms): 28 s on 16 vCPUs (AMD EPYC).", "melt, quench and vibrations of the glass with PET-MAD, 6 runs (105 atoms): 849 to 992 s each on 4 vCPUs (Intel Xeon).", "r²SCAN relaxation of the glass in our DFT code, 6 runs (105 atoms): 105 to 225 s each on 16 vCPUs (AMD EPYC).", "levels of the glass in our DFT code, once with HSE06 and twice with dielectric-dependent PBE0, 6 runs (105 atoms): 198 to 584 s each on 16 vCPUs (AMD EPYC, Intel Xeon).", "melt and quench of the insulator on the channel with PET-MAD, 10 runs (250 atoms): 512 to 3,224 s each on 16 vCPUs (AMD EPYC, Intel Xeon).", "r²SCAN relaxation of the stack in our DFT code, 10 runs (250 atoms): 255 to 796 s each on 16 vCPUs (AMD EPYC, Intel Xeon)."]}